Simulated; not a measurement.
{"formula": "Y0.5Bi1.5Ir2O7", "space_group": "Fd-3m", "property": "random alloy", "of": {"alloy": "(Y1-xBix)2Ir2O7", "x": 0.75}, "method": {"name": "r²SCAN on a special quasirandom cell of 88 atoms, at 0 K and without the entropy of mixing", "program": "The DFT code, and icet 4.0 for the arrangement", "known_error": "We have no test on such alloys, and in our tests on eight alloys of two metals, the mixing energy missed the measured or fitted one by 17 meV per atom on average, and by 48 in Cu–Au."}, "notes": ["In our tests two codes' mixing energies differed by up to 1.3 meV per atom, which here would be 0.04 eV in the interaction parameter.", "The cell holds only 4 Y atoms, so it is a rough stand-in for a random alloy.", "The distances are means over each shared site's 8 nearest atoms."], "structure": {"origin_choice": 2, "cell": {"a": 10.283}, "sites": [[{"Y": 0.25, "Bi": 0.75}, "16c", 0, 0, 0], ["Ir", "16d", 0.5, 0.5, 0.5], ["O", "8a", 0.125, 0.125, 0.125], ["O", "48f", 0.4173, 0.125, 0.125]], "relaxed_in": "r²SCAN", "starting_structure": "one between the relaxed Y2Ir2O7 and Bi2Ir2O7, both begun in the structure of Y2Ir2O7, which is a calculated one from the Materials Project"}, "values": {"mixing_energy_meV_per_atom": -7.0, "interaction_parameter_eV_per_shared_site": -0.204, "formation_energy_eV_per_atom": -1.415, "net_spin_moment_μB_per_atom": 0.0, "density_g_per_cm3": 10.44, "volume_Å3_per_atom": 12.36, "volume_above_vegards_law_percent": -0.2, "mean_nearest_neighbour_distances_Å": {"Y–O": 2.39, "Bi–O": 2.45}}, "ground_state": {"method": "r²SCAN", "program": "dft", "energy_above_hull_meV_per_atom": 0}, "notes_on_the_results": {"notes": ["The mixing energy takes the end members on the cell's own k-points, and would be −7.4 meV per atom with them on their usual meshes. In our tests on small cells of metals, the k-points left errors of up to 4 meV per atom in the mixing energy.", "The cell's spins were started in the ferromagnetic order that was found for Y2Ir2O7. No other start was tried, so a lower state may exist, and a real alloy's spins may be disordered. The mixing energy is taken from each end member's own lowest state, which for Bi2Ir2O7 has no moments.", "The cell ended with next to no moment.", "The structure is the supercell's average, in Y2Ir2O7's symmetry, and the atoms lie up to 0.08 Å from its sites. A learned potential took the relaxation's first steps, and DFT finished it.", "The formation energy is relative to rhombohedral Bi, hcp Y (ferromagnetic in r²SCAN, unlike the real metal; the moments lower that metal by about 40 meV per Y atom), fcc Ir and O₂ molecules."]}, "run_times": {"this_property": ["r²SCAN single point, 4 runs (22 atoms): from 8 s (5×5×5 k-mesh, light settings) to 16 s (4×4×4 k-mesh, spin-polarised) on 4 vCPUs (AMD EPYC), summing to 50 s.", "r²SCAN single point, 6 runs (spin-polarised): from 9 s (22 atoms, 7×7×7 k-mesh) to 1.7 min (44 atoms, 216 k-points) on 16 vCPUs, summing to 3.2 min.", "r²SCAN relaxation, 2 runs (spin-polarised): 10 s (22 atoms, 6×6×6 k-mesh, 5 steps) and 45 s (44 atoms, 72 k-points, 6 steps) on 16 vCPUs (AMD EPYC).", "r²SCAN single point with band energies, 2 runs (22 atoms, 432 k-points, spin-polarised): 8 s (bands at 12 k-points) and 15 s (bands at 47 k-points) on 16 vCPUs (AMD EPYC).", "r²SCAN single point with density of states (22 atoms, 4×4×4 k-mesh, 8×8×8 k-mesh for the density of states, spin-polarised): 8 s on 16 vCPUs (AMD EPYC).", "r²SCAN+SOC single point with density of states (22 atoms, 4×4×4 k-mesh, 8×8×8 k-mesh for the density of states): 2.2 min on 16 vCPUs (AMD EPYC).", "The learned potential PET-MAD, first guess at the structure, which DFT may not use (22 atoms): 11 s on 4 vCPUs (AMD EPYC).", "r²SCAN single point, 9 runs (22 atoms): from 8 s (5×5×5 k-mesh, light settings) to 65 s (400 k-points) on 4 vCPUs (AMD EPYC), summing to 2.8 min.", "r²SCAN single point, 5 runs: from 11 s (22 atoms, 5×5×5 k-mesh, spin-polarised, light settings) to 5.3 min (88 atoms, 100 k-points) on 16 vCPUs, summing to 6.7 min.", "r²SCAN relaxation, 8 runs (spin-polarised): from 7 s (22 atoms, 4×4×4 k-mesh, 2 steps) to 12 min (88 atoms, 45 k-points, 5 steps) on 16 vCPUs, summing to 22 min.", "r²SCAN single point with band energies (22 atoms, 6×6×6 k-mesh, bands at 47 k-points): 11 s on 16 vCPUs (AMD EPYC).", "The learned potential PET-OMat, relaxations of the shaken end members, with the choice of their supercell (88 atoms): 42 s on 4 vCPUs (AMD EPYC).", "icet and the learned potential PET-OMat, search for a special quasirandom structure, and its relaxation to start DFT from (88 atoms): 45 s on 4 vCPUs (AMD EPYC).", "Together these used 10 vCPU-hours.", "Of these, the runs added for a random alloy's supercell (methods run: r²SCAN, a learned potential) used 9.4 vCPU-hours.", "A calculation may also rest on runs that weren't added for it.", "Its runs, timed or not, include those on its pure end members."]}}